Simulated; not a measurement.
{"formula": "Hg2SnSiP4", "space_group": "I-4", "property": "infrared spectrum", "method": {"name": "r²SCAN, from the harmonic vibrations at Γ and the Born charges", "program": "dft", "known_error": "In our tests of r²SCAN on 200 measured infrared and Raman lines of 41 crystals, half of the frequencies were within 1.6% and nine in ten within 7%, soft ones worst, but no intensity was compared with a measurement."}, "notes": ["By symmetry, the optical modes are 3A, seen in Raman spectra alone; and 6B + 6E, seen in both Raman and infrared spectra.", "Only a few kinds of bond are examined in naming a mode's motion, so it may also stretch others.", "The lines are at their harmonic, transverse frequencies. Stability away from Γ wasn't calculated. Intensities are areas, averaged over directions and for a mole of the formula as it's written. A relative one has the largest as 100, and is null where symmetry forbids the line. Brackets give the direction of the field that is absorbed. Only the main shares of the kinetic energy are given.", "The values leave out spin–orbit coupling."], "caution": "The crystal's structure or ground state is in some doubt; see the notes after the results.", "values": {"infrared_active_lines": 12, "strongest_line_cm-1": 449, "its_intensity_km_per_mol": 1160, "total_intensity_km_per_mol": 3303, "highest_polar_longitudinal_frequency_cm-1": 463, "lines": [{"frequency_cm-1": 40, "symmetry": "E (⊥ c)", "relative_intensity": 0, "raman_active": true, "kinetic_energy": "Hg 88%"}, {"frequency_cm-1": 55, "symmetry": "B (∥ c)", "relative_intensity": 0, "raman_active": true, "kinetic_energy": "Hg 90%"}, {"frequency_cm-1": 60, "symmetry": "B (∥ c)", "relative_intensity": 2, "raman_active": true, "kinetic_energy": "Hg 39%, Sn 38%, P 15%"}, {"frequency_cm-1": 90, "symmetry": "E (⊥ c)", "relative_intensity": 6, "raman_active": true, "kinetic_energy": "Sn 47%, Hg 34%"}, {"frequency_cm-1": 177, "symmetry": "E (⊥ c)", "relative_intensity": 35, "raman_active": true, "kinetic_energy": "P 45%, Si 26%, Sn 17%"}, {"frequency_cm-1": 216, "symmetry": "B (∥ c)", "relative_intensity": 25, "raman_active": true, "kinetic_energy": "P 44%, Sn 29%, Si 19%"}, {"frequency_cm-1": 274, "symmetry": "E (⊥ c)", "relative_intensity": 11, "raman_active": true, "kinetic_energy": "P 92%"}, {"frequency_cm-1": 279, "symmetry": "B (∥ c)", "relative_intensity": 15, "raman_active": true, "kinetic_energy": "P 84%"}, {"frequency_cm-1": 291, "symmetry": "A", "relative_intensity": null, "raman_active": true, "kinetic_energy": "P 100%"}, {"frequency_cm-1": 302, "symmetry": "A", "relative_intensity": null, "raman_active": true, "kinetic_energy": "P 100%"}, {"frequency_cm-1": 324, "symmetry": "E (⊥ c)", "relative_intensity": 45, "raman_active": true, "kinetic_energy": "P 81%"}, {"frequency_cm-1": 349, "symmetry": "B (∥ c)", "relative_intensity": 1, "raman_active": true, "kinetic_energy": "P 89%"}, {"frequency_cm-1": 356, "symmetry": "A", "relative_intensity": null, "raman_active": true, "kinetic_energy": "P 100%"}, {"frequency_cm-1": 449, "symmetry": "E (⊥ c)", "relative_intensity": 100, "raman_active": true, "kinetic_energy": "Si 58%, P 42%", "motion": "stretches Si–P"}, {"frequency_cm-1": 450, "symmetry": "B (∥ c)", "relative_intensity": 45, "raman_active": true, "kinetic_energy": "Si 54%, P 46%", "motion": "stretches Si–P"}]}, "structure": {"cell": {"a": 5.782, "c": 11.119}, "sites": [["Hg", "2a", 0, 0, 0], ["Hg", "2c", 0, 0.5, 0.25], ["Sn", "2b", 0, 0, 0.5], ["Si", "2d", 0, 0.5, 0.75], ["P", "8g", 0.225, 0.2711, 0.6338]], "relaxed_in": "r²SCAN", "starting_structure": "a calculated one from the Open Quantum Materials Database"}, "ground_state": {"method": "r²SCAN", "program": "dft", "energy_above_hull_meV_per_atom": 16, "magnetic_order": "none"}, "notes_on_the_results": {"notes": ["The Born charges, as means over directions and each element's atoms, are 2.47 for Hg, 2.79 for Sn, 2.21 for Si and −2.48 for P. A line's dipole needn't follow from the mean Born charges, since their principal values run from −3.15 to −2.01 for P.", "The remaining notes are on the crystal's structure and ground state.", "Without spin–orbit coupling, a narrow gap in r²SCAN of a compound of Sb, Te, Hg or Tl can be too wide as well as too narrow."]}, "run_times": {"this_property": ["r²SCAN DFPT Γ-point phonons, permittivity and Born charges with their ground state (8 atoms, 200 k-points, further k-points of its own for the field's response): 6.2 min on 4 vCPUs (Intel Xeon 6975P-C)."]}}